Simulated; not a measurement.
{"formula": "La7Mo7O30", "space_group": "R-3", "property": "phonon spectrum", "method": {"name": "harmonic phonons by finite displacements in r²SCAN+U", "program": "The DFT code for the forces and phonopy 4.13 for the interpolation, with our own scripts for the force constants and sums", "known_error": "In our tests of r²SCAN on magnetic insulators, mostly with a U, the highest optical frequency at Γ, without any longitudinal shift, was typically 1% from the measured one and at worst 35% (17 crystals), and the entropy, which lacks the spins' part, up to 22% too low (4)."}, "notes": ["The force constants are from frozen waves at 4 distinct wavevectors, on a superlattice that is at least 13 Å across.", "The LO–TO splitting is from Born charges and ε∞ found by perturbation theory with PBEsol+U, on the crystal as relaxed in PBEsol+U, with a U of 4.38 eV on Mo, so the longitudinal modes and the highest frequency are less sure than the rest.", "The sums over the modes are given whether or not the crystal survives to each temperature, and leave out anharmonicity, thermal expansion and the spins' part.", "An instability between the calculated wavevectors could be missed, as could a weak one to a uniform strain.", "The Debye temperature is that of a Debye spectrum with the same mean frequency, and can lie far from the usual one, which rests on the sound waves.", "The dispersion's lines are in the reciprocal axes of the conventional cell, and run from Γ up to the wave that doubles the primitive cell. A point with * is interpolated, which is least sure for the lowest branches, and can make a real mode imaginary. At ζ = 0 the longitudinal modes have their shift for that direction. Only the lowest and the highest modes are listed, and … stands for the rest.", "Wavevectors q are in the reciprocal axes of the conventional cell. After ≡ comes the shortest equivalent one.", "The remaining notes are on the crystal's structure and ground state.", "The gap in r²SCAN+U may be too narrow, but a U on Mo or W can also open a gap in a crystal that is really a metal.", "r²SCAN+U can choose the wrong magnetic order, or give one to a crystal that really has none."], "caution": "The crystal's structure or ground state is in some doubt; see the notes after the results.", "values": {"has_imaginary_modes": false, "highest_frequency_cm-1": 877, "optical_frequencies_at_gamma_cm-1": [63, 69, 70, 70, 73, 75, 75, 90, 90, 93, 94, 94, 97, 100, 100, 106, 106, 112, 125, 133, 133, 136, 137, 137, 149, 149, 159, 160, 160, 160, 173, 174, 176, 176, 182, 182, 194, 198, 198, 202, 208, 208, 214, 221, 221, 223, 223, 223, 227, 231, 231, 240, 240, 244, 244, 246, 249, 264, 264, 283, 285, 285, 301, 311, 311, 315, 326, 326, 330, 330, 333, 353, 354, 357, 357, 365, 370, 370, 375, 375, 376, 388, 400, 406, 406, 408, 408, 421, 421, 428, 428, 429, 429, 468, 468, 487, 492, 492, 494, 529, 529, 544, 560, 560, 579, 598, 598, 629, 632, 632, 634, 681, 681, 696, 716, 723, 723, 727, 746, 746, 755, 801, 801, 842, 842, 850, 855, 855, 877], "frequencies_at_zone_boundary_cm-1": {"q = (0, 1/2, 1) ≡ (1/2, 1/2, 0)": [43, 50, 50, 58, 65, 65, 68, 78, 81, 82, 83, 85, 87, 88, 92, 95, 100, 103, 104, 115, 120, 129, 135, 135, 140, 140, 144, 145, 149, 154, 160, 162, 163, 168, 169, 170, 176, 176, 181, 188, 193, 197, 201, 206, 213, 216, 216, 220, 224, 228, 228, 230, 231, 239, 239, 242, 243, 253, 254, 256, 264, 267, 281, 286, 291, 294, 307, 313, 316, 319, 323, 330, 337, 349, 350, 353, 358, 362, 365, 369, 370, 377, 382, 391, 392, 397, 402, 404, 408, 411, 416, 423, 429, 432, 433, 433, 468, 481, 488, 490, 497, 505, 526, 533, 551, 559, 561, 579, 604, 617, 629, 636, 641, 644, 681, 685, 688, 721, 724, 728, 748, 749, 752, 782, 798, 798, 844, 845, 854, 861, 870, 876], "q = (1/2, 0, 1/2)": [59, 60, 66, 69, 76, 78, 83, 85, 86, 92, 95, 97, 102, 105, 108, 111, 114, 115, 122, 125, 127, 128, 133, 135, 139, 141, 142, 147, 150, 153, 156, 166, 167, 168, 171, 172, 177, 182, 184, 190, 198, 204, 209, 210, 211, 213, 216, 221, 223, 224, 224, 227, 231, 236, 239, 246, 251, 259, 261, 265, 273, 274, 279, 281, 288, 304, 314, 315, 319, 320, 325, 326, 329, 337, 339, 340, 348, 354, 362, 365, 371, 377, 377, 384, 387, 396, 402, 403, 406, 409, 434, 437, 442, 444, 446, 449, 460, 463, 465, 466, 483, 489, 536, 542, 545, 552, 555, 607, 611, 614, 617, 627, 642, 643, 687, 688, 699, 705, 722, 727, 734, 737, 766, 792, 802, 816, 845, 852, 852, 864, 869, 872], "q = (0, 0, 3/2) ≡ (0, 1, 1/2)": [63, 66, 66, 68, 68, 74, 85, 85, 97, 98, 98, 98, 100, 100, 109, 112, 113, 113, 121, 123, 123, 133, 135, 135, 139, 143, 143, 147, 147, 158, 159, 167, 167, 168, 170, 170, 171, 181, 181, 189, 200, 204, 204, 207, 207, 217, 219, 219, 220, 220, 220, 225, 240, 240, 241, 241, 263, 265, 265, 268, 268, 270, 280, 282, 282, 293, 318, 318, 319, 322, 322, 327, 336, 337, 337, 341, 341, 345, 366, 366, 375, 377, 377, 385, 389, 396, 396, 401, 401, 407, 443, 443, 444, 444, 447, 451, 460, 460, 464, 464, 487, 489, 537, 537, 542, 552, 552, 616, 617, 617, 620, 621, 621, 647, 695, 695, 700, 706, 709, 709, 745, 763, 764, 764, 806, 806, 848, 848, 855, 859, 874, 874]}, "dispersion_cm-1": {"(ζ, 0, 0)": {"ζ = 0": [0, 0, 0, 63, 69, 70, 70, 73, 75, 76, 90, 93, 93, 94, 94, 97, 100, 100, 106, 111, "…", 842, 850, 855, 855, 868, 877], "ζ = 3/4*": [40, 48, 56, 58, 61, 68, 70, 75, 76, 83, 83, 86, 88, 89, 93, "…", 845, 853, 864, 869, 876], "ζ = 3/2": [43, 50, 50, 58, 65, 65, 68, 78, 81, 82, 83, 85, 87, 88, 92, "…", 845, 854, 861, 870, 876]}, "(ζ, ζ, 0)": {"ζ = 0": [0, 0, 0, 63, 69, 70, 70, 73, 75, 76, 90, 93, 93, 94, 94, 97, 100, 100, 106, 111, "…", 842, 850, 855, 855, 868, 877], "ζ = 1/3*": [33, 37, 57, 62, 64, 65, 70, 72, 78, 80, 81, 84, 89, 90, 92, "…", 846, 855, 860, 869, 877], "ζ = 1/2": [43, 50, 50, 58, 65, 65, 68, 78, 81, 82, 83, 85, 87, 88, 92, "…", 845, 854, 861, 870, 876]}, "(0, 0, ζ)": {"ζ = 0": [0, 0, 0, 63, 69, 70, 70, 75, 75, 84, 90, 90, 93, 94, 94, 97, 100, 100, 106, 106, 115, 132, 133, 133, "…", 818, 842, 842, 850, 855, 855, 877], "ζ = 3/4*": [58, 61, 61, 70, 70, 74, 79, 79, 81, 91, 91, 93, 96, 96, 99, 102, 104, 104, 113, 113, 127, 132, "…", 817, 844, 844, 860, 867, 867, 869], "ζ = 3/2": [63, 66, 66, 68, 68, 74, 85, 85, 97, 98, 98, 98, 100, 100, 109, 112, 113, 113, 121, 123, 123, 133, "…", 806, 806, 848, 848, 855, 859, 874, 874]}}, "density_of_states": {"bin_width_cm-1": 50, "percent_of_modes": [1, 10, 11, 10, 12, 7, 8, 8, 7, 4, 3, 2, 5, 2, 4, 2, 2, 3]}, "mean_frequency_cm-1": 351, "mean_frequency_by_element_cm-1": {"La": 121, "Mo": 271, "O": 423}, "debye_temperature_of_the_mean_frequency_K": 673, "widest_gap_cm-1": 22, "branch_groups": [{"branches": 102, "range_cm-1": [0, 505], "kinetic_energy_percent": {"O": 62, "La": 21, "Mo": 18}}, {"branches": 5, "range_cm-1": [526, 561], "kinetic_energy_percent": {"O": 97}}, {"branches": 7, "range_cm-1": [579, 658], "kinetic_energy_percent": {"O": 90}}, {"branches": 12, "range_cm-1": [680, 820], "kinetic_energy_percent": {"O": 87, "Mo": 13}}, {"branches": 6, "range_cm-1": [842, 877], "kinetic_energy_percent": {"O": 93}}], "zero_point_energy_meV_per_atom": 65.3, "vibrational_free_energy_meV_per_atom": {"50 K": 65, "100 K": 63, "200 K": 53, "298 K": 35, "600 K": -57, "1000 K": -234}, "vibrational_entropy_J_per_K_mol_atoms": {"50 K": 1.7, "100 K": 5.8, "200 K": 14.2, "298 K": 21.1, "600 K": 36.1, "1000 K": 48.2}, "isochoric_heat_capacity_J_per_K_mol_atoms": {"50 K": 3.5, "100 K": 8.7, "200 K": 15.6, "298 K": 19.2, "600 K": 23.1, "1000 K": 24.2}, "isochoric_specific_heat_at_298_K_J_per_g_K": 0.397, "mean_on_site_force_constant_N_per_m": {"La": 159, "Mo": 639, "O": 212}, "rms_displacement_along_one_axis_at_298_K_Å": {"La": 0.08, "Mo": 0.064, "O": 0.091}, "rms_displacement_along_one_axis_at_0_K_Å": {"La": 0.035, "Mo": 0.032, "O": 0.059}, "rms_displacement_by_axis_at_298_K_Å": {"La": {"c": 0.078, "perpendicular to c": 0.081}, "Mo": {"c": 0.06, "perpendicular to c": 0.066}, "O": {"c": 0.089, "perpendicular to c": 0.093}}}, "structure": {"cell": {"a": 17.081, "c": 6.873}, "sites": [["La", "3a", 0, 0, 0], ["La", "18f", 0.0137, 0.2168, 0.3295], ["Mo", "3b", 0, 0, 0.5], ["Mo", "18f", 0.0088, 0.1965, 0.8292], ["O", "18f", 0.0373, 0.9279, 0.3048], ["O", "18f", 0.0421, 0.4224, 0.6622], ["O", "18f", 0.0522, 0.5936, 0.9737], ["O", "18f", 0.0557, 0.8831, 0.9595], ["O", "18f", 0.0952, 0.2391, 0.6397]], "relaxed_in": "r²SCAN+U (U = 2.7 eV on Mo)", "starting_structure": "a calculated one from the Materials Project"}, "ground_state": {"method": "r²SCAN+U", "program": "dft", "energy_above_hull_meV_per_atom": 1, "magnetic_order": "ferromagnetic", "kind_of_order_is_decided_in_this_method": false}, "notes_on_the_results": {"notes": ["The optical frequencies at Γ are without the shift of the longitudinal modes, which takes none above the highest.", "The zone's boundary is listed only where a wave doubles the cell. The softest mode there has 49% of its kinetic energy on La, 29% on Mo and 21% on O, and moves the atoms mostly along c.", "The forces are those of its calculated ferromagnetic order at 0 K.", "The remaining notes are on the crystal's structure and ground state.", "The magnetic order is undecided, since the lowest states are too close to rank with confidence.", "The gap depends on the order: in r²SCAN+U and on the same k-points, another state, with opposed spins and no net moment, has a gap that is 0.07 eV wider."]}, "run_times": {"this_property": ["r²SCAN+U single point, 207 runs (spin-polarised): from 37 s (44 atoms, 40 k-points) to 4.9 min (88 atoms, 20 k-points) on 16 vCPUs, summing to 10 h.", "PBEsol+U single point (44 atoms, 20 k-points, spin-polarised): 3 s on one H100 GPU.", "PBEsol+U single point (44 atoms, 112 k-points, spin-polarised): 86 s on 4 vCPUs (AMD EPYC 9R45).", "PBEsol+U relaxation (44 atoms, 20 k-points, spin-polarised, 10 steps): 6 s on one H100 GPU.", "PBEsol+U single point with band energies (44 atoms, 112 k-points, bands at 33 k-points, spin-polarised): 36 s on 16 vCPUs (AMD EPYC).", "PBEsol+U single point with band energies, 2 runs (44 atoms, 112 k-points, spin-polarised): 2.9 min (bands at 25 k-points) and 3.0 min (bands at 19 k-points) on 4 vCPUs (Intel Xeon 6975P-C).", "PBEsol+U DFPT permittivity and Born charges with their ground state (44 atoms, 54 k-points, 96-point k-mesh for the field's response in a reduced basis, spin-polarised): 10 min on 32 vCPUs (AMD EPYC).", "phonopy, phonon spectrum and thermal properties from given force constants (44 atoms): 68 s on 4 vCPUs (Intel Xeon).", "phonopy, phonon density of states from given force constants (44 atoms): 25 s on 4 vCPUs (Intel Xeon).", "phonopy, phonon dispersion from given force constants (44 atoms): 3 s on 4 vCPUs (Intel Xeon).", "Together these used 168 vCPU-hours and 9 s of an H100."]}}